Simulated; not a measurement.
{"formula": "Ba(IO3)2", "space_group": "C2/c", "property": "lattice thermal conductivity", "of": {"temperature_K": 600}, "method": {"name": "the phonons' Boltzmann equation with three-phonon, four-phonon and isotope scattering, and wave-like tunnelling between branches, on forces from r²SCAN", "program": "The DFT code, phono3py 4.13 and FourPhonon 1.3, with our own scripts for the force constants", "known_error": "In our tests near 300 K, some in PBEsol, crystals that were too anharmonic for this method or had imaginary modes came out at 0.3 to 4 times the measured value."}, "notes": ["The crystal is taken as perfectly ordered, and any mixing of its elements on one kind of site, as in a solid solution, would usually lower the conductivity, and greatly if their masses differ widely.", "Wavevectors q are in the reciprocal axes of the conventional cell.", "The values leave out spin–orbit coupling.", "The remaining notes are on the crystal's structure and ground state.", "The gap in r²SCAN is typically 20 to 30% too narrow, by our tests."], "caution": "Some of these results are doubtful; see the notes after them.", "structure": {"cell": {"a": 12.508, "b": 8.077, "c": 8.496, "beta": 128.44}, "sites": [["Ba", "4e", 0, 0.1386, 0.25], ["I", "8f", 0.1822, 0.4703, 0.6934], ["O", "8f", 0.0834, 0.3416, 0.0783], ["O", "8f", 0.1465, 0.055, 0.6506], ["O", "8f", 0.1842, 0.3991, 0.4926]], "relaxed_in": "r²SCAN", "starting_structure": "a calculated one from the Materials Project"}, "values": {"conductivity_W_per_m_K": null}, "ground_state": {"method": "r²SCAN", "program": "dft", "energy_above_hull_meV_per_atom": 0, "magnetic_order": "none"}, "notes_on_the_results": {"notes": ["The conductivity isn't settled, since at 600 K the calculated widths of its phonons are on average 8.4% of their frequencies, and we trust this perturbation theory only up to 8%. Without four-phonon scattering, whose calculated rates are unsure once they are so high, the mean width would be 5.3%. The fitted force constants give no imaginary phonon.", "The solution itself came to 0.80 W/(m K), as a mean over directions. That and the figures below may be far off, and count as no values. In our tests, crystals that were too anharmonic mostly came out at 0.4 to 0.9 times their measured conductivities, but CuI at 4 times. The force constants were fitted to the forces in 78 randomly displaced supercells, with Born charges found by perturbation theory with r²SCAN.", "By direction, the solution came to 0.87 W/(m K) along a, 0.53 along b and 0.90 along c, and its principal values are 0.53, 0.85 and 1.02. The lowest lies along b.", "The heat capacity is 2.06 MJ/(m³ K). In displacements as large as classical thermal motion's, the cubic forces are 23% of the harmonic ones. The strongest bonds set that figure, which says little of a loosely held atom. Over all the modes, most of which carry little heat, the phonons' widths are on average 8.4% of their frequencies, and would be 5.3% without four-phonon scattering. Four-phonon collisions make 22% of the scattering of those that carry the heat.", "Half of the heat is carried by phonons below 36 cm⁻¹, and nine tenths below 196, in a spectrum that reaches 821 and whose widest gap runs from 412 to 726. Half is carried by free paths of over 5.1 nm, in modes that hold 1.0% of the heat capacity. Half is carried by phonons that are faster than 1.9 km/s, and half by those that live longer than 2.5 ps. These medians follow whichever modes still carry the heat, so more scattering can raise them.", "By frequency, in steps of 50 cm⁻¹ from zero, the shares of the heat are 65, 18, 5, 2, 2, 0, 2 and 4%, with 3% above 400. By branch, counted from the lowest at each wavevector, the first 6 carry 25, 23, 19, 3, 3 and 2%, and the other 48 together 25%.", "These are the 8 modes with the largest shares of the heat on this mesh of 490 wavevectors, each with its number of equivalent wavevectors, its frequency, speed and lifetime, and their joint share: branch 1 at q = (1/5, 0, −1/7), ×2, 12 cm⁻¹, 2.5 km/s, 19 ps, 2.3%; branch 3 at q = (1/5, 0, −1/7), ×2, 21 cm⁻¹, 3.6 km/s, 9.0 ps, 2.2%; branch 3 at q = (1/5, 1/7, −1/7), ×4, 28 cm⁻¹, 3.0 km/s, 5.9 ps, 1.8%; branch 3 at q = (0, 0, 1/7), ×2, 28 cm⁻¹, 3.9 km/s, 5.5 ps, 1.7%; branch 2 at q = (1/5, 0, −1/7), ×2, 14 cm⁻¹, 2.3 km/s, 16 ps, 1.7%; branch 3 at q = (1/5, 0, 0), ×2, 26 cm⁻¹, 3.6 km/s, 5.6 ps, 1.6%; branch 1 at q = (0, 0, 1/7), ×2, 14 cm⁻¹, 2.0 km/s, 18 ps, 1.4%; branch 3 at q = (0, 1/7, 1/7), ×4, 31 cm⁻¹, 3.4 km/s, 3.7 ps, 1.4%. The modes nearest Γ also stand for the longer waves that the mesh misses, so their shares, and those of the lowest frequencies, depend on the mesh. The four-phonon rates are sampled at random, so the lifetime and share of a mode that is scattered mostly that way can be far off.", "It would be 23% higher without four-phonon scattering, the same with one isotope of each element, and the same by relaxation times. Tunnelling between modes gives 43% of it, or 0.34 W/(m K), which is left out of the shares of the heat above. Our own correction for the longest sound waves, which phono3py's mesh samples poorly, gives 7% of the conductivity. In grains of 100 nm, whose walls scatter every phonon, it is 0.76 W/(m K), or 95% as much. That includes 0.34 W/(m K) of tunnelling, which was calculated again with the walls' scattering added to the modes' widths. Of the heat in those grains, tunnelling aside, half is carried below 39 cm⁻¹ and nine tenths below 221, and the lowest three branches carry 64%. With tunnelling, the conductivity within such a grain is 0.83 W/(m K) along a, 0.51 along b and 0.84 along c. Tunnelling isn't calculated again for the mean values without four-phonon scattering and with one isotope of each element, but is held at 0.34 W/(m K).", "By the fitted force constants, the lowest optical mode at Γ is 46 cm⁻¹, with 58% of its kinetic energy on Ba, 28% on I and 14% on O; and the lowest mode of the waves that double the cell, at q = (1/2, 1/2, 1/2), is 30 cm⁻¹, with 44% of its kinetic energy on Ba, 39% on I and 18% on O. Under 40 cm⁻¹ the fit can be off by tens of cm⁻¹, and can hide a weak instability. A mode can be low because its atoms are heavy, so these shares needn't show which atom is held most loosely.", "At 600 K its phonons are strongly damped. Heat then also shifts their frequencies, which is left out, and can change the value by a third or more.", "A separate calculation of its harmonic spectrum, by frozen waves, found no imaginary mode at its own wavevectors."]}, "run_times": {"this_property": ["Drawing of randomly displaced supercells: 2 s on 4 vCPUs (AMD EPYC).", "r²SCAN single point, 46 runs: from 8 s (90 atoms, 2 k-points) to 24 s (90 atoms, 6 k-points) on 16 vCPUs (AMD EPYC), summing to 8.8 min.", "r²SCAN single point, 36 runs: from 8 s (54 atoms, 2 k-points) to 26 s (54 atoms, 4 k-points) on 4 vCPUs (AMD EPYC), summing to 11 min.", "r²SCAN DFPT permittivity and Born charges with their ground state (18 atoms, 3×3×3 k-mesh, further k-points of its own for the field's response): 20 s on 16 vCPUs (AMD EPYC).", "phono3py and FourPhonon, phonon Boltzmann transport with three-phonon scattering and randomly sampled four-phonon processes, after a fit of force constants to given forces (18 atoms, 490 three-phonon q-points): 5.6 min on 16 vCPUs (AMD EPYC).", "Together these used 4.7 vCPU-hours."]}}